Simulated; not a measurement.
{"formula": "C6H6Au2N4Sn", "space_group": "C2/c", "property": "orbital make-up of the electronic states", "method": {"name": "r²SCAN+rVV10, with Löwdin's projections of the states", "program": "our DFT code", "known_error": "In our tests on 61 crystals, our DFT code and VASP agreed within 0.05 eV on a centre and 1 point on a share nine times in ten, but another choice of orbitals often changes a share by 10 to 60% of itself, and typically moves a centre by 0.1 eV, or by 0.3 for an early metal's d and 0.7 for a metal's p."}, "notes": ["Our DFT code projects the states on free atoms' orbitals, made orthogonal by Löwdin's method, and our own script averages over energy, so counts and shares are approximate.", "A shell's centre is the mean energy of the middle 80% of its filled states, over all its element's atoms, and its marks are the means around their 10% and 90% points. Its count includes its share of the bonds, so a formally empty shell has one too.", "What a shell has below the lowest energy that is counted, as in the 2s bands of N, O and F, is left out, so its count can be short.", "Energies are from the valence-band top, and states are counted down to −12 eV, or −17 for Sn 5s. A shell may have gaps between its marks, so its centre is a mean and needn't be a level. Weight in a distant band can pull a mark far out, and the centre too.", "The shares of the highest filled and the lowest empty state are means over any states that are degenerate with them. Those within 0.3 eV can differ, since a flatter band nearby can outweigh that state.", "The rest of the states lies in shells that aren't named, such as most elements' outer s, or in no orbital, as between the atoms. At the lowest empty state it is so large that the named shells are a poor description. Most metals' empty p shells aren't projected on, so their neighbours' counts and shares take in part of that weight.", "These states are calculated without spin–orbit coupling, which would split Au 5d and Sn 5p.", "The remaining notes are on the crystal's structure and ground state.", "The gap in r²SCAN+rVV10 is typically 20 to 30% too narrow, by our tests.", "With spin–orbit coupling a gap in r²SCAN+rVV10 is usually too narrow, so it needn't be nearer the real one than the gap without."], "caution": "The crystal's structure or ground state is in some doubt; see the notes after the results.", "structure": {"cell": {"a": 18.242, "b": 10.605, "c": 6.318, "beta": 109.47}, "sites": [["Au", "4a", 0, 0, 0], ["Au", "4e", 0, 0.2672, 0.25], ["Sn", "4c", 0.25, 0.25, 0], ["C", "8f", 0.099, 0.2727, 0.5014], ["C", "8f", 0.1055, 0.0674, 0.0537], ["C", "8f", 0.196, 0.3946, 0.1241], ["N", "8f", 0.1573, 0.2749, 0.6496], ["N", "8f", 0.1665, 0.1104, 0.0819], ["H", "8f", 0.1341, 0.3943, 1.0282], ["H", "8f", 0.2053, 0.3746, 0.3], ["H", "8f", 0.222, 0.4847, 0.1074]], "relaxed_in": "r²SCAN+rVV10", "starting_structure": "a measured one from the Crystallography Open Database"}, "values": {"filled_shells": {"Au 5d": {"electrons_per_atom": 9.5, "centre_eV": -3.18, "lower_mark_eV": -6.1, "upper_mark_eV": -1.9}, "Sn 5s": {"electrons_per_atom": 1.0, "centre_eV": -7.19, "lower_mark_eV": -12.4, "upper_mark_eV": -1.8}, "Sn 5p": {"electrons_per_atom": 1.3, "centre_eV": -4.84, "lower_mark_eV": -7.3, "upper_mark_eV": -1.9}, "C 2p": {"electrons_per_atom": 2.9, "centre_eV": -4.17, "lower_mark_eV": -6.9, "upper_mark_eV": -2.1}, "N 2p": {"electrons_per_atom": 3.6, "centre_eV": -4.1, "lower_mark_eV": -7.3, "upper_mark_eV": -2.3}, "H 1s": {"electrons_per_atom": 0.6, "centre_eV": -4.5, "lower_mark_eV": -5.7, "upper_mark_eV": -3.2}}, "shares_within_0.3_eV_of_the_valence_band_top_percent": {"Au 5d": 52, "C 2p": 9, "N 2p": 3, "the rest": 36}, "shares_within_0.3_eV_of_the_conduction_band_bottom_percent": {"C 2p": 30, "N 2p": 28, "Au 5d": 2, "H 1s": 1, "the rest": 38}, "shares_of_the_highest_filled_state_percent": {"Au 5d": 52, "C 2p": 10, "N 2p": 3, "the rest": 35}, "shares_of_the_lowest_empty_state_percent": {"C 2p": 29, "N 2p": 29, "Au 5d": 1, "H 1s": 1, "the rest": 40}}, "ground_state": {"method": "r²SCAN+rVV10", "program": "our DFT code", "energy_above_hull_meV_per_atom": 332, "magnetic_order": "none"}, "notes_on_the_results": {"notes": ["The remaining notes are on the crystal's structure and ground state.", "Its volume ends 7% smaller than in the measured structure from which it began."]}, "run_times": {"this_property": ["Our DFT code, r²SCAN+rVV10 single point with density of states (38 atoms, 45 k-points, 360-point k-mesh for the density of states): 89 s on 16 vCPUs (AMD EPYC)."]}}